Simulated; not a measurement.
{"material": "amorphous Al₅₉Y₂₉Hf₁₂ oxide", "nominal_atomic_percent": {"Al": 23.05, "Hf": 4.69, "O": 60.94, "Y": 11.33}, "how_its_cells_were_made": "The learned potential PET-MAD-S 1.6 cooled 6 melts of about 100 atoms (starting temperature 3600 to 4100 K) at 78 to 90 K/ps, with its pressure corrected to DFT's, to 45% of their starting temperature, and then to 300 K in a few ps. VASP, in r²SCAN+rVV10 without spin, then relaxed each glass's atoms and volume at 0 K. Springs kept the hot anions from pairing. So fast a quench leaves more disorder than a real glass has, and the composition may really crystallise or unmix.", "cell": "Number 6 of 6. One cell's values scatter about the glass's.", "atoms_in_the_cell": {"Al": 22, "Hf": 4, "O": 59, "Y": 12}, "structure": {"method": "A learned potential's quench, last relaxed in r²SCAN+rVV10 by our DFT code.", "cubic_cell_side_angstrom": 10.515, "positions_angstrom": {"Al": [[3.68, 9.22, 10.35], [6.41, 9.3, 5.08], [3.4, 2.45, 6.75], [9.51, 6.37, 10.1], [9.15, 4.85, 7.19], [6.47, 3.68, 6.25], [6.18, 10.08, 1.68], [5.52, 4.13, 9.21], [1.62, 5.24, 6.85], [2.02, 7.77, 4.91], [7.37, 2.26, 1.49], [3.21, 10.01, 5.69], [9.8, 6.75, 5.21], [9.1, 4.62, 1.76], [8.1, 3.67, 9.4], [8.87, 2.68, 4.09], [9.53, 0.1, 2.5], [1.33, 0.66, 0.91], [3.7, 1.73, 9.35], [6.0, 5.09, 2.1], [1.0, 8.25, 0.78], [6.78, 6.17, 5.12]], "Hf": [[2.83, 5.92, 10.19], [3.5, 3.09, 1.58], [4.08, 4.61, 4.52], [5.49, 10.32, 7.8]], "O": [[7.27, 2.72, 4.88], [9.82, 7.9, 6.5], [7.79, 4.99, 6.08], [4.99, 8.89, 0.99], [9.46, 4.47, 0.0], [1.95, 4.37, 0.74], [2.22, 7.15, 1.45], [2.59, 1.74, 0.33], [4.57, 3.07, 10.22], [9.99, 9.76, 8.24], [5.96, 8.13, 8.34], [5.15, 10.46, 5.64], [7.88, 2.2, 10.36], [3.38, 1.55, 2.89], [2.22, 6.89, 6.54], [6.68, 6.79, 1.84], [0.07, 1.35, 10.44], [9.78, 6.27, 1.6], [7.88, 10.0, 1.36], [6.84, 4.86, 10.12], [3.33, 8.86, 4.31], [5.91, 7.69, 5.5], [1.7, 5.14, 8.61], [5.92, 1.3, 1.79], [5.03, 3.63, 2.84], [2.05, 9.64, 0.35], [0.56, 7.17, 4.1], [0.68, 0.82, 2.53], [10.5, 5.28, 6.11], [1.42, 9.35, 5.81], [2.39, 2.36, 8.26], [8.28, 6.78, 4.31], [9.93, 3.97, 3.2], [3.29, 7.77, 9.43], [4.33, 0.06, 9.54], [7.59, 9.74, 6.27], [5.67, 5.75, 3.75], [6.69, 3.5, 8.03], [4.47, 5.64, 1.14], [2.6, 4.02, 6.06], [10.22, 9.25, 1.36], [6.09, 9.46, 3.35], [8.58, 1.66, 2.64], [2.76, 1.2, 5.65], [5.36, 5.27, 6.13], [4.5, 5.55, 8.92], [0.57, 7.27, 9.88], [7.46, 4.0, 2.02], [2.48, 3.89, 3.29], [4.7, 1.7, 7.79], [3.61, 9.25, 7.26], [10.03, 1.76, 5.04], [3.04, 6.33, 4.11], [4.82, 2.94, 5.58], [8.26, 7.69, 10.24], [9.12, 9.58, 3.83], [8.93, 6.08, 8.41], [7.16, 10.34, 8.8], [9.43, 3.42, 8.16]], "Y": [[8.87, 0.13, 9.97], [1.5, 2.07, 4.11], [5.3, 1.51, 3.98], [4.55, 7.61, 2.93], [6.14, 6.97, 10.26], [8.5, 7.95, 2.34], [0.79, 3.2, 9.53], [9.74, 10.19, 5.82], [8.2, 8.28, 7.96], [1.26, 8.51, 7.91], [4.46, 7.08, 7.22], [1.26, 5.59, 2.73]]}}, "density": {"method": "The volume that VASP's r²SCAN+rVV10 gave after the learned potential's quench.", "known_error": "It was 4% from the measured density (root mean square) in 45 oxide glasses and dense films.", "g_per_cm3": 4.74}, "thermal_conductivity": {"method": "Calculated by the harmonic theory of Allen and Feldman, in r²SCAN+rVV10 without spin, by our plane-wave PAW DFT code. That relaxed the cell's atoms again at its volume, to 0.003 eV/Å, and found its force constants by perturbation theory, at 500 eV and Γ. They were interpolated to 4×4×4 wavevectors, with the long-ranged forces of the Born charges. A mode's diffusivity sums its couplings to the others by the heat flux, and we gave that sum's delta function a Gaussian's standard deviation of 1.3 meV, which is four spacings of the lower half of the modes. The modes have Bose–Einstein statistics, and the structure is frozen at every temperature. Anharmonicity, the long free paths of sound waves, any electrons' heat and a film's interfaces are left out.", "known_error": "It usually reads low, and it failed its check on films. For about 55 bulk oxide glasses at room temperature, it gave a median 0.8 of the measured value, and 0.65 to 1.1 for eight in ten. About a quarter of those were measured as diffusivities, which we multiplied by our own heat capacities. For 19 oxide and nitride films the median was 0.8 too, but that range was 0.5 to 1.6, and it predicted the changes between one laboratory's films no better than assuming none. In–Zn and In–Ga–Zn oxides read 0.45 to 0.75, and no oxide of Hf or Zr could be checked. Other temperatures are nearly unchecked, and the cold values can be much lower still, as Si₃N₄'s was at 100 K.", "at_300_k_w_per_m_k": 1.02, "along_x_y_and_z_at_300_k_w_per_m_k": [1.05, 1.01, 1.01], "by_temperature_w_per_m_k": {"100 K": 0.44, "150 K": 0.653, "200 K": 0.816, "250 K": 0.936, "300 K": 1.02, "400 K": 1.14, "500 K": 1.2, "600 K": 1.24}}, "dielectric_response": {"method": "Perturbation theory in r²SCAN+rVV10 by our DFT code, on a shifted 2×2×2 mesh, with the ions' part from the harmonic modes at Γ. One soft mode can dominate that part in a cell.", "known_error": "These weren't themselves checked against measurements. In 356 oxide cells both constants were a median 2% above those of a method in VASP, whose static constant erred by about 25% against measured oxides. That one was 1.6 to 1.8 times too high for five of nine films with much La or Zr, and only 0.4 to 0.6 of the four highest measured constants, those of Nb₂O₅, SrTa₂O₆, LaLuO₃ and a bismuth borate.", "electronic_dielectric_constant": 3.38, "static_dielectric_constant": 13.7, "mean_born_charges_e": {"Al": 2.79, "Hf": 4.6, "O": -2.1, "Y": 3.67}}, "run_times": ["r²SCAN+rVV10 relaxation, perturbation theory with a field and Allen–Feldman sums in our DFT code (97 atoms): 376 s on 16 vCPUs (AMD EPYC)."]}